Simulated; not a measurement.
{"formula": "KCrP2Se2S5", "space_group": "C2", "property": "electric field gradients and quadrupole couplings", "method": {"name": "r²SCAN+rVV10", "program": "dft", "known_error": "In our tests on 74 crystals, none a known magnet or with a U, 83 quadrupole couplings lay typically 10% from the measured ones, but small ones can be far off, and in four salts with nearly degenerate d orbitals Fe's Mössbauer splittings were mostly 1.6 to 3 times too large."}, "notes": ["The gradients are for atoms at rest. Vzz is the tensor's principal value of largest size. A coupling is the size of eQVzz/h, for the isotope's tabulated quadrupole moment Q (Stone, IAEA, INDC(NDS)-0833, 2021). A site's number counts its element's sites in the structure's order.", "The gradients are those of the magnetic state, whose order, uneven filling of the orbitals or slight distortion can give a site a gradient or an asymmetry that the structure's symmetry forbids. Where it makes a site's atoms differ, the largest is given. An NQR line leaves out the hyperfine field of that order, which would split it.", "The remaining notes are on the crystal's structure and ground state.", "Without a U, the gap in r²SCAN+rVV10 of a compound with moments on an open d shell can be several times too narrow.", "r²SCAN+rVV10 can choose the wrong magnetic order, or give one to a crystal that really has none."], "caution": "Some of these results are doubtful; see the notes after them.", "structure": {"cell": {"a": 8.67, "b": 9.684, "c": 6.372, "beta": 100.77}, "sites": [["K", "2a", 0, 0, 0], ["Cr", "2b", 0, 0.4454, 0.5], ["P", "4c", 0.2027, 0.7879, 0.5789], ["Se", "4c", 0.1894, 0.2675, 0.7024], ["S", "2b", 0, 0.9179, 0.5], ["S", "4c", 0.1532, 0.4162, 0.2241], ["S", "4c", 0.1534, 0.6164, 0.7331]], "relaxed_in": "r²SCAN+rVV10", "starting_structure": "a calculated one from the Open Quantum Materials Database"}, "values": {"sites": {"K": {"Vzz_1e21_V_per_m2": 1.41, "asymmetry": 0.96, "Vzz_axis": "along b", "isotope": "39K", "quadrupole_coupling_size_MHz": 2.06, "highest_NQR_line_MHz": 1.18}, "Cr": {"Vzz_1e21_V_per_m2": -1.18, "asymmetry": 0.09, "isotope": "53Cr", "quadrupole_coupling_size_MHz": 4.28, "highest_NQR_line_MHz": 2.14}, "P": {"Vzz_1e21_V_per_m2": 3.33, "asymmetry": 0.14}, "Se": {"Vzz_1e21_V_per_m2": 43.1, "asymmetry": 0.59}, "S1": {"Vzz_1e21_V_per_m2": -19.2, "asymmetry": 0.65, "isotope": "33S", "quadrupole_coupling_size_MHz": 32.3, "highest_NQR_line_MHz": 17.2}, "S2": {"Vzz_1e21_V_per_m2": 17.0, "asymmetry": 0.48, "isotope": "33S", "quadrupole_coupling_size_MHz": 28.5, "highest_NQR_line_MHz": 14.8}, "S3": {"Vzz_1e21_V_per_m2": 17.9, "asymmetry": 0.4, "isotope": "33S", "quadrupole_coupling_size_MHz": 30.1, "highest_NQR_line_MHz": 15.5}}}, "ground_state": {"method": "r²SCAN+rVV10", "program": "dft", "energy_above_hull_meV_per_atom": 2, "magnetic_order": "antiferromagnetic"}, "notes_on_the_results": {"notes": ["Where the asymmetry is near 1, Vzz's sign and axis say little."]}, "run_times": {"this_property": ["r²SCAN+rVV10 single point with electric field gradients (22 atoms, 80 k-points, spin-polarised): 60 s on 16 vCPUs (Intel Xeon)."]}}